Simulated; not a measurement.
{"material": "amorphous Hf₄₃La₃₈Al₁₉ oxynitride with 26% N", "family": "amorphous high-κ oxides", "design": {"base": "Hf", "second": "La", "second_percent": 38, "third": "Al", "third_percent": 19, "fourth": null, "fourth_percent": 0, "nitrogen": 26}, "nominal_atomic_percent": {"Al": 7.55, "Hf": 17.08, "La": 15.09, "N": 15.67, "O": 44.61}, "method": "One cell of this glass, which learned potentials quenched from the melt and DFT then relaxed. One cell's values scatter about the glass's. Springs kept the hot anions from pairing. So fast a quench leaves more disorder than a real glass has, and the composition may really crystallise or unmix. VASP then calculated the cells in r²SCAN+rVV10 at one k-point, without spin. A cell counts as relaxed if no force is over 0.15 eV/Å. A learned potential proposes how the ions follow a strain or a field, and directions in which it slides are pinned. That can leave one cell's modulus a fifth too high. The moduli are Voigt's averages, an upper bound. Neighbours are counted within 1.32 times the cation's usual distance to its three nearest anions, and their means are over the cations. The mean bond length averages each kind of bond's median. The formation energy is from the elements' crystals and molecules, whose runs had their own cutoff and k-meshes, with no correction. The electrons' responses are plain r²SCAN's. The spectrum is of independent electrons on a finer mesh, with the empty bands raised by HSE06's shift. Tauc's line is fitted where α is 30,000 to 200,000 per cm, and no gap is given where it ends well below the cells' lowest transitions. The index is at 633 nm, from ε∞ in a finite field, with that spectrum's dispersion.", "check_against_measurements": {"summary": "Against measurements on dense films and bulk glasses of oxides and oxynitrides, this method's mean error, and its root-mean-square error in a change, were: density 1% low and 5% (45 cases); Young's modulus 18% low and 21% (29 cases); index 1% high and 3% (34 cases); dielectric constant κ 3% low and 37% (76 cases); Tauc gap 13% low and 23% (31 cases, and 1 with no value). Over amorphous materials of all sorts, they were 1% high and 2% for 50 bond lengths, and 1% high and 13% for 53 coordination numbers. No formation energy or thermal conductivity was compared.", "properties": {"density": {"bar": "met", "least_change_taken_as_resolved": "12%"}, "Young's modulus": {"bar": "missed, with an error in a change of 21% (23% among films), against a bar of 11% and 64% for predicting no change", "least_change_taken_as_resolved": "26%"}, "refractive index": {"bar": "missed, with an error in a change of 4.1% among films, against a bar of 3.5% and 19% for predicting no change", "least_change_taken_as_resolved": "7%"}, "dielectric constant κ": {"bar": "missed, with an error in a change of 37% (45% among films), against a bar of 15% and 90% for predicting no change", "least_change_taken_as_resolved": "57%"}, "Tauc gap": {"bar": "missed, with an error in a change of 23%, against a bar of 9% and 39% for predicting no change", "least_change_taken_as_resolved": "26%"}, "mean bond length": {"bar": "missed, with an error in a change of 2.7% among films, against a bar of 2% and 22% for predicting no change", "least_change_taken_as_resolved": "4%"}, "mean coordination number": {"bar": "missed, with an error in a change of 13% (15% among films), against a bar of 10% and 69% for predicting no change", "least_change_taken_as_resolved": "17%"}}}, "known_limit": "In the comparison with measurements, five of nine films with much La or Zr had a calculated κ of 1.6 to 1.8 times the measured one, though two of LaLuO₃ had a third too little. So a rise in κ that comes from adding either may not be real.", "atoms_in_the_cell": {"Al": 8, "Hf": 17, "La": 16, "N": 16, "O": 46}, "density_g_per_cm3": 6.782, "youngs_modulus_gpa": 94.068, "mean_coordination": 5.756, "mean_bond_length_angstrom": 2.259, "formation_energy_ev_per_atom": -3.057, "static_dielectric_constant": 17.578, "refractive_index": 2.118, "tauc_gap_ev": 3.862, "bulk_modulus_gpa": 80.777, "shear_modulus_gpa": 36.016, "electronic_dielectric_constant": 4.294, "hse06_gap_between_levels_at_gamma_ev": 3.777, "failures": [], "structure_from_the_learned_potential": {"cubic_cell_side_angstrom": 11.682, "positions_angstrom": {"Al": [[9.49, 8.963, 0.21], [8.74, 0.498, 4.779], [6.107, 8.453, 5.314], [11.41, 6.347, 10.699], [6.989, 4.625, 2.158], [5.686, 11.254, 5.84], [8.759, 4.864, 8.912], [1.252, 10.285, 2.42]], "Hf": [[8.792, 8.728, 6.35], [10.036, 8.627, 3.565], [7.298, 9.668, 2.86], [4.668, 3.151, 7.101], [2.142, 5.328, 0.139], [9.265, 11.115, 9.893], [6.468, 10.033, 11.623], [1.428, 3.197, 6.008], [3.382, 2.258, 10.561], [0.989, 2.111, 1.677], [3.57, 5.928, 5.872], [2.777, 0.88, 4.648], [2.786, 5.443, 8.784], [6.759, 9.913, 8.606], [1.396, 8.426, 8.238], [9.243, 7.78, 9.221], [3.383, 3.73, 3.341]], "La": [[9.588, 0.39, 1.717], [0.856, 11.421, 10.977], [6.859, 1.728, 11.093], [3.166, 11.523, 7.945], [11.35, 11.341, 6.721], [3.464, 8.45, 11.219], [7.199, 5.546, 6.068], [11.227, 5.701, 7.171], [10.086, 3.53, 11.565], [0.675, 6.213, 2.932], [4.819, 6.932, 2.636], [8.17, 1.996, 7.543], [9.908, 3.44, 4.247], [6.308, 2.363, 4.161], [4.144, 11.463, 1.755], [6.102, 5.287, 10.704]], "N": [[7.412, 0.106, 9.263], [6.499, 3.238, 6.333], [2.279, 6.848, 7.259], [1.617, 1.13, 6.283], [5.604, 9.102, 1.53], [8.164, 9.219, 10.593], [5.158, 6.925, 5.13], [9.856, 1.393, 5.879], [3.421, 3.651, 5.467], [0.18, 5.469, 0.567], [8.907, 9.663, 8.162], [10.351, 5.38, 9.573], [0.132, 4.479, 5.155], [8.865, 8.892, 1.87], [4.485, 5.083, 7.652], [7.8, 8.366, 4.475]], "O": [[7.687, 4.538, 3.822], [6.428, 6.016, 1.233], [4.403, 2.021, 8.737], [2.395, 3.947, 10.302], [9.113, 6.958, 7.066], [4.483, 0.851, 5.765], [5.258, 4.243, 2.813], [1.498, 4.177, 7.737], [7.212, 0.388, 5.665], [8.974, 10.787, 3.735], [0.203, 2.083, 11.551], [9.148, 1.18, 11.214], [6.737, 8.576, 6.959], [5.049, 3.228, 11.217], [2.22, 0.89, 9.645], [2.223, 3.935, 1.668], [2.188, 9.574, 9.695], [3.917, 6.152, 10.456], [0.243, 8.914, 2.83], [2.709, 1.344, 0.637], [10.975, 11.62, 9.016], [9.013, 4.317, 7.224], [11.193, 7.945, 8.357], [0.403, 0.13, 1.964], [1.703, 2.367, 3.724], [5.315, 10.687, 7.434], [10.37, 10.486, 11.621], [10.794, 2.743, 2.187], [7.256, 11.34, 1.441], [2.924, 5.73, 3.848], [8.38, 1.657, 3.471], [1.422, 6.657, 10.073], [7.737, 6.324, 9.237], [4.178, 1.73, 3.218], [2.838, 6.838, 1.28], [5.157, 11.643, 11.416], [1.589, 9.951, 7.054], [5.449, 9.212, 10.023], [5.593, 10.022, 4.576], [2.424, 10.927, 3.604], [7.799, 3.592, 0.993], [2.305, 10.038, 0.997], [10.403, 7.773, 10.985], [10.373, 6.722, 3.738], [10.468, 9.34, 5.463], [7.89, 3.54, 9.693]]}}, "structure_relaxed_by_dft": {"cubic_cell_side_angstrom": 11.635, "positions_angstrom": {"Al": [[9.418, 8.92, 0.187], [8.761, 0.515, 4.745], [6.064, 8.442, 5.272], [11.394, 6.373, 10.646], [6.954, 4.632, 2.168], [5.706, 11.241, 5.835], [8.77, 4.835, 8.817], [1.199, 10.224, 2.435]], "Hf": [[8.749, 8.703, 6.291], [9.936, 8.513, 3.494], [7.252, 9.686, 2.829], [4.654, 3.055, 7.082], [2.158, 5.28, 0.135], [9.221, 11.056, 9.836], [6.419, 10.019, 11.549], [1.412, 3.127, 5.991], [3.413, 2.201, 10.563], [0.957, 2.119, 1.732], [3.531, 5.867, 5.85], [2.814, 0.817, 4.661], [2.793, 5.376, 8.759], [6.737, 9.814, 8.573], [1.42, 8.374, 8.237], [9.234, 7.701, 9.149], [3.376, 3.693, 3.333]], "La": [[9.543, 0.484, 1.684], [0.828, 11.396, 10.962], [6.83, 1.719, 11.032], [3.178, 11.418, 7.979], [11.34, 11.227, 6.676], [3.417, 8.419, 11.195], [7.066, 5.583, 6.206], [11.243, 5.726, 7.07], [10.04, 3.571, 11.526], [0.673, 6.13, 2.905], [4.785, 6.914, 2.651], [8.217, 1.961, 7.517], [9.817, 3.559, 4.288], [6.306, 2.392, 4.176], [4.093, 11.391, 1.758], [6.107, 5.278, 10.676]], "N": [[7.336, 0.068, 9.255], [6.503, 3.221, 6.376], [2.254, 6.775, 7.241], [1.674, 1.062, 6.303], [5.512, 9.142, 1.508], [8.109, 9.139, 10.499], [5.102, 6.904, 5.112], [9.888, 1.389, 5.864], [3.402, 3.608, 5.453], [0.179, 5.443, 0.525], [8.871, 9.647, 8.092], [10.292, 5.503, 9.486], [0.205, 4.483, 5.092], [8.75, 8.813, 1.823], [4.477, 5.028, 7.617], [7.738, 8.352, 4.418]], "O": [[7.598, 4.564, 3.848], [6.407, 6.026, 1.241], [4.449, 1.969, 8.753], [2.405, 3.882, 10.274], [9.107, 6.936, 7.004], [4.529, 0.912, 5.802], [5.229, 4.218, 2.774], [1.48, 4.124, 7.71], [7.246, 0.386, 5.656], [8.925, 10.775, 3.662], [0.124, 2.04, 11.566], [9.111, 1.198, 11.12], [6.704, 8.484, 6.916], [5.05, 3.257, 11.188], [2.207, 0.901, 9.629], [2.171, 3.93, 1.698], [2.187, 9.59, 9.663], [3.895, 6.084, 10.457], [0.195, 8.828, 2.78], [2.657, 1.362, 0.678], [10.909, 11.6, 8.943], [9.061, 4.277, 7.143], [11.158, 7.978, 8.263], [0.358, 0.13, 2.012], [1.729, 2.291, 3.741], [5.307, 10.601, 7.385], [10.271, 10.466, 11.582], [10.763, 2.859, 2.23], [7.225, 11.344, 1.37], [2.918, 5.686, 3.827], [8.374, 1.708, 3.482], [1.448, 6.677, 10.02], [7.67, 6.248, 9.059], [4.205, 1.691, 3.231], [2.807, 6.798, 1.296], [5.066, 0.007, 11.348], [1.642, 9.855, 7.004], [5.372, 9.18, 9.995], [5.582, 10.038, 4.541], [2.384, 10.828, 3.627], [7.786, 3.614, 1.0], [2.24, 10.001, 1.001], [10.408, 7.802, 10.914], [10.283, 6.602, 3.7], [10.406, 9.293, 5.362], [7.953, 3.515, 9.64]]}}, "run_times": ["melt and quench on the learned potential PET-MAD-S 1.6 (with VASP's single points, to correct its pressure), 6 runs (96 to 103 atoms): 8,322 to 11,858 s each on 4 vCPUs (AMD EPYC, Intel Xeon).", "r²SCAN+rVV10 relaxation in VASP, 6 runs (96 to 103 atoms): 861 to 6,516 s each on 16 vCPUs (AMD EPYC, Intel Xeon).", "r²SCAN response to a field in VASP, 4 runs (96 to 103 atoms): 2,026 to 4,281 s each on 16 vCPUs (AMD EPYC, Intel Xeon).", "r²SCAN+rVV10 force constants in VASP, 4 runs (96 to 103 atoms): 812 to 2,646 s each on 16 vCPUs (Intel Xeon).", "r²SCAN+rVV10 elastic constants in VASP, 6 runs (96 to 103 atoms): 2,037 to 4,847 s each on 16 vCPUs (AMD EPYC, Intel Xeon).", "HSE06 levels in VASP, 4 runs (96 to 103 atoms): 358 to 642 s each on 16 vCPUs (AMD EPYC, Intel Xeon).", "r²SCAN optical spectrum in VASP, 4 runs (96 to 103 atoms): 675 to 2,762 s each on 16 vCPUs (AMD EPYC, Intel Xeon)."]}